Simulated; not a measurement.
{"formula": "Ba8Pd2PtAu", "space_group": "P2/m", "property": "orbital make-up of the electronic states", "method": {"name": "r²SCAN, with Löwdin's projections of the states", "program": "our DFT code", "known_error": "In our tests on 61 crystals, our DFT code and VASP agreed within 0.05 eV on a centre and 1 point on a share nine times in ten, but another choice of orbitals often changes a share by 10 to 60% of itself, and typically moves a centre by 0.1 eV, or by 0.3 for an early metal's d and 0.7 for a metal's p."}, "notes": ["Our DFT code projects the states on free atoms' orbitals, made orthogonal by Löwdin's method, and our own script averages over energy, so counts and shares are approximate.", "A shell's centre is the mean energy of the middle 80% of its filled states, over all its element's atoms, and its marks are the means around their 10% and 90% points. Its count includes its share of the bonds, so a formally empty shell has one too.", "Energies are from the Fermi level, and states are counted down to −12 eV, or −17 for Ba 5p. A shell may have gaps between its marks, so its centre is a mean and needn't be a level. Weight in a distant band can pull a mark far out, and the centre too.", "Densities of states are of both spins, and are converged to about 5%, except beside narrow peaks and in dips. Those at the Fermi level are averaged over about 0.1 eV, so beside a steep edge they take in its tail.", "The rest of the states lies in shells that aren't named, such as most elements' outer s, or in no orbital, as between the atoms. Most metals' empty p shells aren't projected on, so their neighbours' counts and shares take in part of that weight.", "The empty d shell of Ba is projected on for the shares, and not for the counts.", "The d shell of Ba is wide enough to take in part of the neighbours' states, so its weight at the Fermi level can be too high.", "These states are calculated without spin–orbit coupling, which would split Au 5d, Ba 5p and Pt 5d."], "values": {"filled_shells": {"Ba 5p": {"electrons_per_atom": 6.0, "centre_eV": -14.39, "lower_mark_eV": -14.6, "upper_mark_eV": -14.2}, "Pd 4d": {"electrons_per_atom": 9.7, "centre_eV": -2.9, "lower_mark_eV": -3.1, "upper_mark_eV": -2.8}, "Pt 5d": {"electrons_per_atom": 9.5, "centre_eV": -3.04, "lower_mark_eV": -3.2, "upper_mark_eV": -2.8}, "Au 5d": {"electrons_per_atom": 9.8, "centre_eV": -4.9, "lower_mark_eV": -5.0, "upper_mark_eV": -4.8}}, "states_at_the_fermi_level_per_eV_per_atom": 0.44, "mean_states_per_eV_per_atom_in_ranges_from_the_fermi_level": {"−1.5 to 0 eV": 0.5, "−0.3 to 0 eV": 0.35, "0 to 0.3 eV": 0.59, "0 to 1.5 eV": 1.38}, "shares_at_the_fermi_level_percent": {"Ba 5d": 68, "Pd 4d": 1, "Pt 5d": 1, "the rest": 30}, "states_at_the_fermi_level_per_eV_per_atom_of_its_element": {"Ba 5d": 0.45, "Pd 4d": 0.035, "Pt 5d": 0.045, "Au 5d": 0.015}}, "structure": {"cell": {"a": 7.577, "b": 9.439, "c": 7.655, "beta": 90.15}, "sites": [["Ba", "2m", 0.216, 0, 0.8069], ["Ba", "2n", 0.2058, 0.5, 0.8175], ["Ba", "4o", 0.286, 0.2409, 0.3098], ["Pd", "2i", 0, 0.2474, 0], ["Pt", "1g", 0.5, 0, 0.5], ["Au", "1h", 0.5, 0.5, 0.5]], "relaxed_in": "r²SCAN", "starting_structure": "a calculated one from the Alexandria database"}, "ground_state": {"method": "r²SCAN", "program": "our DFT code", "energy_above_hull_meV_per_atom": 0, "magnetic_order": "none"}, "notes_on_the_results": {"notes": ["Within 1.5 eV of the Fermi level the density of states, per eV and atom and averaged over about 0.1 eV, is highest (2.31) at +0.90 eV. Unaveraged, it is under 0.002, as in a gap or a very light band, from about −1.64 to −1.19 eV."]}, "run_times": {"this_property": ["Our DFT code, r²SCAN single point with density of states, 2 runs (12 atoms, 100 k-points, 567-point k-mesh for the density of states): 65 to 76 s each on 16 vCPUs (AMD EPYC).", "Of these, the runs added for the analysis of the shells (methods run: r²SCAN) used 20 vCPU-minutes.", "Of these, the runs added for the analysis of the Fermi level (methods run: r²SCAN) used 17 vCPU-minutes.", "A calculation may also rest on runs that weren't added for it."]}}